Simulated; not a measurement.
{"title": "Selective deposition: the packing of a layer of Si(nPr)Cl₃ [trichloro(propyl)silane] on amorphous Al₂O₃ with 7.2 OH per nm²", "series": [{"series": "Selective deposition: a layer of Si(nPr)Cl₃ [trichloro(propyl)silane] on each surface", "what_changes": "the surface"}, {"series": "Selective deposition: a layer of each inhibitor on amorphous Al₂O₃ with 7.2 OH per nm²", "what_changes": "the inhibitor"}], "layer": "a layer of SiC₃H₇Cl₂ from Si(nPr)Cl₃, held by Si–O bonds, in place of some of the face's H", "equation": "Si(nPr)Cl₃ + H* → SiC₃H₇Cl₂* + HCl", "notation": "A star marks what is bound to the surface.", "method": {"slab": "The slab was cut from a glass that the learned potential PET-MAD-S 1.6 quenched from the melt, and that r²SCAN+rVV10 relaxed to zero stress. Its lower part is held, and carries three split water molecules. That potential placed the water, and annealed the slab, and r²SCAN+rVV10 then chose among several forms. For this record DFT relaxed all but the 52 held atoms of the slab's 111 (Al₃₆H₁₄O₆₁), in a periodic cell of 10.36 by 10.70 Å at 90° (1.11 nm²) that is 30 Å high.", "dft": "Plane-wave PAW DFT in our DFT code, with a cutoff of 540 eV (around which the plane waves fade out), the Γ point alone, Gaussian smearing of 0.01 eV and a dipole correction. Each gas is one molecule in a box, at the same cutoff. Structures were converged on r²SCAN+rVV10's own forces, nearly always to 0.04 eV/Å, and to 0.1 unless a doubt says otherwise, by our optimiser, in which a learned potential only chooses the next point. Each energy is then a single point with a search for lower electronic states, magnetic ones included. The values in HSE06-D3(BJ), optB88-vdW, rev-vdW-DF2 and ωB97M-V are such single points on r²SCAN+rVV10's structures, and not those methods' own minima or saddles. VASP 6.6.1 repeated r²SCAN+rVV10's single points, with its own PAW datasets and a cutoff of 600 eV.", "form": "Its form is the product of a first reaction on the clean face: exchange of its Cl with the face's O–H. Our rule on r²SCAN+rVV10's rates picked it as the likeliest to last, of the forms that were calculated.", "search": "Molecules were added one at a time, from 333 starts in all, which the potential PET-MAD (PET-MAD-S 1.6, learned from r²SCAN without spin), with D3(BJ) added, relaxed and ranked. In that search each took the lowest site that was left, and the earlier ones kept theirs, though DFT may have preferred other sites at each coverage. The best were also annealed from 450 K with a second learned potential. At each listed coverage DFT took a few steps from the best few of each search, and relaxed the lowest. A lower packing may exist.", "lower_forms": "In r²SCAN+rVV10, the search for a precursor's reactions on this layer found the layer with a hole 0.11 eV lower. DFT relaxed each such form, in which molecules or protons have moved. The energies below are the lowest forms', but the structures, their other properties and the run times are the first search's."}, "known_errors": ["This method's transition states missed our check against measurements: r²SCAN+rVV10 put 18 of 19, mostly of small molecules on silicon and metals, lower against the gas than experiments do, and was off by 0.38 eV on average (76% of their mean size, or 3.7 decades in a rate at 250 °C), and rev-vdW-DF2 by 0.30 eV (59%). A second check judged r²SCAN+rVV10's mean errors by pass marks that we fixed beforehand. Its measurements are mostly of small molecules, and its desorptions mostly of weakly bound ones, near 200 K. The 55 free-energy barriers to desorption from metals were 22% off, mostly too high, which passes, but is no better than guessing one value for all (rev-vdW-DF2 was 30% off, mostly too low, and misses). Without Au and Ag r²SCAN+rVV10's error is 32%, which would miss. The 31 on bare oxides and graphite were 18% off, which passes (rev-vdW-DF2 was 29% off, and misses). The 20 prefactors of desorption were 1.5 decades off, mostly too high, which only just passes, but is no better than guessing one value for all. The 16 free-energy barriers to a first reaction on metals were 26% off, mostly too low, which misses (rev-vdW-DF2 was 26% off, mostly too low, and misses). The 14 free-energy barriers to a layer's decomposition on metals were 51% off, mostly too high, which misses, and is no better than guessing one value for all (rev-vdW-DF2 was 50% off, and misses). The worst was four times too high, in a perfect layer that left its fragments no free site, and 3 more layers gave no value. The 10 chances that a precursor reacts at a collision were 4.2 decades off, too high in 8, which misses, and is no better than guessing one value for all (rev-vdW-DF2 was 4.0 decades off, too high in 8, and misses). About half of those references are our estimates from the dose that saturates a face, whereas the calculation is for its best site. The 12 chances that H₂ or CH₄ reacts at a collision with a metal were 1.6 decades off, too high in 12, which passes (rev-vdW-DF2 was 1.0 decades off, too high in 10, and passes). The 43 full layers' densities were 27% off, which misses. On metals the outcome was right for 42 of 43 molecules that react on heating, and 18 of 27 that leave whole, which misses. Another 5 of its slowest cases hadn't ended. No rate was checked for a precursor of Mo, Ru or Hf, on a native oxide, or for any precursor on a layer.", "Of 30 random early layers that were searched again, twice as hard and from another seed, 28 (nine on conductors) were compared in r²SCAN+rVV10, as the other two had since been given another form. The full layer's count changed in 10 (36%), by one molecule in seven and by two in three, so its density is rough. At the same coverage the mean energy of adding moved by 0.05 eV on average (4% of its mean size), either way. The first molecule's moved by over 0.1 eV in five, and by 0.69 eV (32%) at most.", "This is one patch of 1.1 nm² of one glass, whose sites differ from each other and from other patches'.", "Every molecule takes one form, that of the first on the clean face, and counts only if it lies about as close to the face as that. Later reactions, such as further bonds to the face or cross-links, are left out, as are the barriers to adding each molecule. The cell holds a whole number of molecules, so the density comes in steps of 0.90 per nm². A real layer has disorder and gaps that so small a cell can't show.", "Energies are electronic ones, extrapolated to no smearing, with no zero-point, thermal or entropy terms and no spin–orbit coupling. They hold for this slab and coverage, and the slab's size wasn't varied for this case.", "These are calculated steps on ideal slabs, and no forecast of whether or where a film grows, even where the methods agree. A rule that we built on such steps called 22 of 50 published cases of selective deposition rightly (44%), where always saying “no selectivity” gets 25.", "The Al₂O₃ slab isn't in its lowest form. The values here count from the slab as it was prepared, unless they say otherwise."], "coverages": {"about": "An energy of adding is the equation's, for each molecule that was added since the row before, and is negative where that is favourable. Heights are those of each molecule's top atom above the clean face's four highest heavy atoms. The hidden share and the widest opening (a circle's diameter) are of the molecules' van der Waals spheres, seen from straight above. The spacing is the mean distance to the nearest molecule's foot. Charges are Bader's, for each molecule's largest fragment. All but the energies are r²SCAN+rVV10's.", "in_order": [{"molecules": 0, "per_nm2": 0.0, "protons_on_the_face": {"O–H": 8}, "dipole_e_Å": -0.24, "levels_from_the_vacuum_eV": {"highest_filled": -6.73, "lowest_empty": -2.13}}, {"molecules": 1, "per_nm2": 0.9, "energy_of_adding_eV": {"r²SCAN+rVV10": -1.09, "rev-vdW-DF2": -0.94, "optB88-vdW": -1.15, "HSE06-D3(BJ)": -1.22, "ωB97M-V": -1.17, "r²SCAN+rVV10 in VASP": -1.1}, "bonds_to_the_face": {"Si–O": {"for_each_molecule": 1.0, "mean_Å": 1.57}}, "heights_Å": [3.4], "spacing_Å": 10.4, "hidden_share": 0.35, "widest_opening_Å": 6.6, "charge_e": 0.8, "protons_on_the_face": {"O–H": 7}, "dipole_e_Å": -0.32, "levels_from_the_vacuum_eV": {"highest_filled": -6.82, "lowest_empty": -2.24}}, {"molecules": 2, "per_nm2": 1.8, "bonds_to_the_face": {"Si–O": {"for_each_molecule": 1.0, "mean_Å": 1.57}}, "heights_Å": [4.5, 4.9], "spacing_Å": 5.3, "hidden_share": 0.67, "widest_opening_Å": 3.7, "charge_e": 0.8, "protons_on_the_face": {"O–H": 6}, "dipole_e_Å": -0.28, "levels_from_the_vacuum_eV": {"highest_filled": -6.82, "lowest_empty": -2.17}}, {"molecules": 3, "per_nm2": 2.7, "is": "the full layer", "bonds_to_the_face": {"Si–O": {"for_each_molecule": 1.0, "mean_Å": 1.59}}, "heights_Å": [5.0, 5.3, 6.1], "spacing_Å": 4.9, "hidden_share": 0.85, "widest_opening_Å": 3.2, "charge_e": 0.81, "protons_on_the_face": {"O–H": 5}, "dipole_e_Å": -0.29, "levels_from_the_vacuum_eV": {"highest_filled": -6.84, "lowest_empty": -2.18}}, {"molecules": 4, "per_nm2": 3.6, "is": "one more than the full layer", "bonds_to_the_face": {"Si–O": {"for_each_molecule": 1.0, "mean_Å": 1.6}}, "heights_Å": [4.8, 5.6, 5.8, 6.3], "spacing_Å": 4.6, "hidden_share": 0.99, "widest_opening_Å": 0.4, "charge_e": 0.82, "protons_on_the_face": {"O–H": 4}, "dipole_e_Å": -0.31, "levels_from_the_vacuum_eV": {"highest_filled": -6.79, "lowest_empty": -2.22}}]}, "full_layer": {"criterion": "By our own criterion the layer is full once further molecules would each gain over 0.8 eV less than the first, on average. That is, roughly and within bounds of our own, how much more weakly a molecule could bind and still be taken up and stay at 200 °C.", "molecules": 3, "per_nm2": 2.7, "count_by_each_method_among_the_listed_coverages": {"r²SCAN+rVV10": 3, "rev-vdW-DF2": 3, "optB88-vdW": 3, "HSE06-D3(BJ)": 3, "ωB97M-V": 3}}, "values": [{"quantity": "the energy of adding the first molecule", "eV": {"r²SCAN+rVV10": -1.09, "rev-vdW-DF2": -0.94, "optB88-vdW": -1.15, "HSE06-D3(BJ)": -1.22, "ωB97M-V": -1.17, "r²SCAN+rVV10 in VASP": -1.1}, "agreement": "The slab's 5 methods with dispersion agree on the sign, and span 0.28 eV, or 26% of r²SCAN+rVV10's value."}, {"quantity": "the mean energy of adding a molecule, up to the full layer", "eV": {"r²SCAN+rVV10": -0.95, "rev-vdW-DF2": -0.84, "optB88-vdW": -1.08, "HSE06-D3(BJ)": -1.07, "ωB97M-V": -1.06, "r²SCAN+rVV10 in VASP": -0.96}, "agreement": "The slab's 5 methods with dispersion agree on the sign, and span 0.24 eV, or 25% of r²SCAN+rVV10's value."}], "structure": {"about": "The full layer as r²SCAN+rVV10 relaxed it, in Å, without the hydrogens on carbon. The vacuum lies along +z.", "cell_in_the_plane": [[10.36, 0.0], [-0.07, 10.7]], "molecules": ["Si 11.46 2.94 18.02; C 13.74 3.31 20.54; C 12.25 3.56 20.74; C 11.34 2.70 19.85; Cl 11.92 4.94 17.67; Cl 13.10 1.86 17.28", "Si 4.01 8.11 18.00; C 3.17 7.19 22.05; C 3.98 7.33 20.76; C 3.12 7.83 19.60; Cl 5.24 9.78 18.25; Cl 5.30 6.50 17.74", "Si 8.98 9.47 18.38; C 9.23 6.28 21.14; C 9.38 7.70 20.59; C 8.73 7.84 19.22; Cl 8.30 11.01 19.56; Cl 11.01 9.79 18.16"], "atoms_of_the_face_that_they_are_bonded_to": "O 8.35 9.51 16.91; O 10.16 2.52 17.23; O 3.12 8.36 16.73"}, "run_times": ["search for a layer's packing with the learned potential PET-MAD and D3(BJ), 5 runs (124 to 176 atoms): 311 to 462 s each on 32 vCPUs (AMD EPYC, Intel Xeon).", "r²SCAN+rVV10 relaxation in our DFT code, with the learned potential PET-MAD choosing the steps, 3 runs (111 to 135 atoms): 24 to 94 s each on 16 vCPUs (AMD EPYC).", "r²SCAN+rVV10 single point in our DFT code, with a search for lower electronic states, 7 runs (111 to 159 atoms): 42 to 159 s each on 16 vCPUs (AMD EPYC, Intel Xeon).", "anneals by molecular dynamics, and relaxations with a learned potential, and not DFT, 4 runs (123 to 159 atoms): 126 to 138 s each on one shared H100.", "r²SCAN+rVV10 start of a relaxation in our DFT code, with the learned potential PET-MAD choosing the steps, 20 runs (123 to 159 atoms): 31 to 141 s each on 16 vCPUs (AMD EPYC, Intel Xeon).", "r²SCAN+rVV10 relaxation of a molecule in our DFT code, with the learned potential PET-MAD choosing the steps, 2 runs (2 to 14 atoms): 25 to 35 s each on 8 vCPUs (Intel Xeon).", "r²SCAN+rVV10 single point of a molecule in our DFT code, with a search for lower electronic states, 2 runs (2 to 14 atoms): 26 to 42 s each on 8 vCPUs (AMD EPYC, Intel Xeon).", "search for a layer's weakest molecule with the learned potential PET-MAD and D3(BJ) (150 atoms): 99 s on 16 vCPUs (Intel Xeon).", "rev-vdW-DF2 single point in our DFT code, with a search for lower electronic states, 6 runs (111 to 159 atoms): 30 to 155 s each on 16 vCPUs (AMD EPYC, Intel Xeon).", "optB88-vdW single point in our DFT code, with a search for lower electronic states, 6 runs (111 to 159 atoms): 28 to 139 s each on 16 vCPUs (AMD EPYC, Intel Xeon).", "HSE06-D3(BJ) single point in our DFT code, with a search for lower electronic states (111 atoms): 16 s on one H200.", "ωB97M-V single point in our DFT code, with a search for lower electronic states (111 atoms): 22 s on one H200.", "HSE06-D3(BJ) single point in our DFT code, with a search for lower electronic states, 5 runs (123 to 159 atoms): 137 to 421 s each on 16 vCPUs (AMD EPYC, Intel Xeon).", "ωB97M-V single point in our DFT code, with a search for lower electronic states, 5 runs (123 to 159 atoms): 653 to 1,573 s each on 16 vCPUs (Intel Xeon).", "rev-vdW-DF2 single point of a molecule in our DFT code, with a search for lower electronic states, 2 runs (2 to 14 atoms): 29 to 52 s each on 8 vCPUs (Intel Xeon).", "optB88-vdW single point of a molecule in our DFT code, with a search for lower electronic states, 2 runs (2 to 14 atoms): 32 to 52 s each on 8 vCPUs (Intel Xeon).", "HSE06-D3(BJ) single point of a molecule in our DFT code, with a search for lower electronic states, 2 runs (2 to 14 atoms): 51 to 54 s each on 8 vCPUs (Intel Xeon).", "ωB97M-V single point of a molecule in our DFT code, with a search for lower electronic states, 2 runs (2 to 14 atoms): 38 to 207 s each on 8 vCPUs (AMD EPYC, Intel Xeon)."]}